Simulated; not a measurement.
{"formula": "C8H19NO8", "space_group": "P-1", "property": "refractive index and optical absorption", "method": {"name": "r²SCAN+rVV10 by independent particles, moved to HSE06's gap, without excitons, local fields, phonons or spin–orbit coupling", "program": "dft", "known_error": "In our tests on three crystals of molecules or rare-gas atoms the refractive index was 6 to 9% too high, partly because their relaxed cells are denser than the measured ones."}, "notes": ["The onsets rest on HSE06's gap, which is too narrow in such crystals, and leave out excitons, which lower a real edge and so take back much of that error, or reverse it. In our two tests, that gap lay 0.3 and 0.4 eV above the measured edge of absorption.", "Coordinates of k are in the reciprocal axes of the conventional cell.", "The remaining notes are on the crystal's structure and ground state.", "In a crystal of molecules, the gap in r²SCAN+rVV10 was typically 35 to 45% narrower than by G₀W₀ in our tests."], "values": {"refractive_index_at_long_wavelengths": 1.57, "electronic_permittivity": 2.46, "refractive_index_at_589_nm": 1.58, "refractive_index_at_589_nm_by_polarisation": {"at 38° from c": 1.56, "at 33° from b": 1.59, "at 40° from a": 1.59}, "birefringence_at_long_wavelengths": 0.029, "birefringence_at_589_nm": 0.03, "abbe_number": 71, "onset_of_direct_absorption_at_1_per_μm_eV": 6.55, "onset_above_band_gap_eV": 0.01, "onset_of_direct_absorption_at_10_per_μm_eV": 6.71, "direct_absorption_at_589_nm_per_μm": 0, "efficiency_of_an_ideal_solar_cell_0.5_μm_thick_by_direct_absorption_percent": 0.0}, "structure": {"cell": {"a": 7.238, "b": 7.183, "c": 11.316, "alpha": 106.04, "beta": 100.61, "gamma": 93.93}, "sites": [["C", "2i", 0.0321, 0.0999, 0.3868], ["C", "2i", 0.0602, 0.5222, 0.8437], ["C", "2i", 0.2412, 0.0838, 0.3868], ["C", "2i", 0.2461, 0.6283, 0.9306], ["C", "2i", 0.2582, 0.977, 0.2527], ["C", "2i", 0.3134, 0.512, 0.7268], ["C", "2i", 0.3955, 0.5318, 0.8636], ["C", "2i", 0.4641, 0.9833, 0.2425], ["H", "2i", 0.0237, 0.386, 0.8637], ["H", "2i", 0.0582, 0.3923, 0.1553], ["H", "2i", 0.033, 0.5442, 0.6586], ["H", "2i", 0.06, 0.3202, 0.671], ["H", "2i", 0.0795, 0.0705, 0.9092], ["H", "2i", 0.2019, 0.6788, 0.4929], ["H", "2i", 0.2058, 0.8222, 0.2346], ["H", "2i", 0.2134, 0.0771, 0.1007], ["H", "2i", 0.2566, 0.6106, 0.0241], ["H", "2i", 0.2592, 0.7838, 0.9391], ["H", "2i", 0.2968, 0.0839, 0.9177], ["H", "2i", 0.2882, 0.3748, 0.4208], ["H", "2i", 0.2903, -0.0067, 0.4465], ["H", "2i", 0.2847, 0.051, 0.6678], ["H", "2i", 0.337, 0.65, 0.7063], ["H", "2i", 0.361, 0.3972, 0.6584], ["H", "2i", 0.4086, 0.6785, 0.4738], ["H", "2i", 0.407, 0.3878, 0.8772], ["H", "2i", 0.4652, 0.3817, 0.1043], ["O", "2i", 0.0182, 0.7344, 0.5774], ["O", "2i", 0.0778, 0.06, 0.6519], ["O", "2i", 0.1498, 0.0583, 0.1677], ["O", "2i", 0.2008, 0.1415, 0.9614], ["O", "2i", 0.2773, 0.6281, 0.4303], ["O", "2i", 0.3562, 0.2651, 0.4331], ["O", "2i", 0.4283, 0.0606, 0.6655], ["O", "2i", 0.4833, 0.9777, 0.8456], ["N", "2i", 0.1026, 0.4673, 0.7134]], "relaxed_in": "r²SCAN+rVV10", "starting_structure": "a measured one from the Crystallography Open Database"}, "ground_state": {"method": "r²SCAN+rVV10", "program": "dft", "energy_above_hull_meV_per_atom": 118, "magnetic_order": "none"}, "notes_on_the_results": {"notes": ["Every transition is moved up by 1.32 eV, which makes the least direct gap 6.55 eV, as in HSE06. That is also its band gap, to within 0.02 eV.", "The transition across r²SCAN+rVV10's least direct gap, at the zone-boundary point k = (0.5, 0.5, −0.5), is weak: its Kane energy 2|p|²/m is 0.24 eV, as a mean over polarisations. That is summed over the 2 transitions within about 0.03 eV of the lowest. The first transition at that point whose mean Kane energy is 1 eV or more lies 1.59 eV higher.", "Some polarisation reaches 1 per μm at 6.55 eV, and at 6.73 eV all of them do, a spread of 0.18 eV. The first polarisation lies at 17° from a and the last at 46° from c, 84° apart.", "Up to 14 eV, the mean ε₂, smoothed by 0.1 eV, has peaks of 0.35 at 6.7 eV, 0.57 at 7.7 eV, 2.1 at 8.4 eV and 2.0 at 10.9 eV."]}, "run_times": {"this_property": ["HSE06 single point with band energies (72 atoms, 12 k-points, bands at 7 k-points): 58 s on 16 vCPUs (Intel Xeon).", "r²SCAN+rVV10 single point with independent-particle optics (72 atoms, 36 k-points, 254 bands, k·p interpolation between the k-points): 53 s on 16 vCPUs (Intel Xeon).", "r²SCAN+rVV10 single point with independent-particle optics (72 atoms, 36 k-points, 1 k-point for the optics, 107 empty bands): 23 s on 16 vCPUs (AMD EPYC).", "Together these used 36 vCPU-minutes."]}}